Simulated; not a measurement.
{"formula": "HfTi2Pt4Sb4", "space_group": "I-42m", "property": "electronic permittivity and Born charges", "method": {"name": "HSE06 perturbation theory, with the ions held, on the structure from r²SCAN", "program": "dft", "known_error": "In our tests of HSE06 on 19 crystals without moments, the electronic permittivity was typically 2% from the measured one, and at worst 35% too low."}, "notes": ["The indices and the reflectance, at normal incidence, hold well below the gap and above the vibrations, and the polarisability is by Clausius and Mossotti's relation. A single permittivity is a mean over directions, and the single index and the reflectance follow from the mean electronic permittivity. The principal indices are listed lowest first, and the birefringence is their spread.", "Tensors have x along a and y in the plane of a and b, and a Born tensor is that of the atom at its site's listed position, with a row for each direction of the field. An element's sites are numbered in the structure's order.", "The structure's stability wasn't tested in HSE06.", "The values leave out spin–orbit coupling.", "The remaining notes are on the crystal's structure and ground state.", "With spin–orbit coupling a gap in r²SCAN is usually too narrow, so it needn't be nearer the real one than the gap without."], "caution": "Some of these results are doubtful; see the notes after them.", "values": {"electronic_permittivity": 16.0, "refractive_index": 4.0, "principal_refractive_indices": [3.93, 4.03, 4.03], "birefringence": 0.1, "reflectance_below_the_gap": 0.36, "electronic_polarisability_Å3_per_formula_unit": 47.9, "electronic_permittivity_tensor": [[16.2, 0, 0], [0, 16.2, 0], [0, 0, 15.4]], "born_charges_e": [{"site": "Hf", "mean": 3.01, "tensor": [[3.13, 0, 0], [0, 3.13, 0], [0, 0, 2.75]]}, {"site": "Ti", "mean": 2.48, "tensor": [[2.43, 0.23, 0], [-0.23, 2.43, 0], [0, 0, 2.58]]}, {"site": "Pt", "mean": -3.53, "tensor": [[-3.54, 0.27, 0.14], [0.27, -3.54, 0.14], [-0.35, -0.35, -3.53]]}, {"site": "Sb1", "mean": 1.19, "tensor": [[1.54, 0, 0], [0, 0.85, 0], [0, 0, 1.18]]}, {"site": "Sb2", "mean": 1.89, "tensor": [[1.88, 0.08, 0], [0.08, 1.88, 0], [0, 0, 1.92]]}]}, "structure": {"cell": {"a": 6.268, "c": 12.271}, "sites": [["Hf", "2a", 0, 0, 0], ["Ti", "4d", 0, 0.5, 0.25], ["Pt", "8i", 0.2362, 0.2362, 0.1336], ["Sb", "4c", 0, 0.5, 0], ["Sb", "4e", 0, 0, 0.2663]], "relaxed_in": "r²SCAN", "starting_structure": "a calculated one from the Open Quantum Materials Database"}, "ground_state": {"method": "r²SCAN", "program": "dft", "energy_above_hull_meV_per_atom": 8, "magnetic_order": "none"}, "notes_on_the_results": {"notes": ["Where the gap without exact exchange is narrow or closed, as it is here, HSE06's electronic permittivity can be far off.", "The remaining notes are on the crystal's structure and ground state.", "Without spin–orbit coupling, a narrow gap in r²SCAN of a compound of Sb, Te, Hg or Tl can be too wide as well as too narrow."]}, "run_times": {"this_property": ["HSE06 single point (11 atoms, 32 k-points): 23 s on 16 vCPUs (AMD EPYC).", "HSE06 DFPT permittivity and Born charges with their ground state (11 atoms, 32 k-points, further k-points of its own for the field's response): 3.9 min on 16 vCPUs (AMD EPYC).", "Together these used 68 vCPU-minutes."]}}